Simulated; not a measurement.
{"formula": "CaLa2Te2", "space_group": "P4/mbm", "property": "electric field gradients and quadrupole couplings", "method": {"name": "r²SCAN+rVV10", "program": "dft", "known_error": "In our tests on 74 crystals, none a known magnet or with a U, 83 quadrupole couplings lay typically 10% from the measured ones, but small ones can be far off, and in four salts with nearly degenerate d orbitals Fe's Mössbauer splittings were mostly 1.6 to 3 times too large."}, "notes": ["The gradients are for atoms at rest. Vzz is the tensor's principal value of largest size. A coupling is the size of eQVzz/h, for the isotope's tabulated quadrupole moment Q (Stone, IAEA, INDC(NDS)-0833, 2021).", "Spin–orbit coupling is left out, which can move the gradients at and beside Te. In our tests it moved some heavy elements' by next to nothing, and Bi's in Bi₂Se₃ by over half."], "caution": "Some of these results are doubtful; see the notes after them.", "structure": {"cell": {"a": 8.636, "c": 4.305}, "sites": [["Ca", "2a", 0, 0, 0], ["La", "4h", 0.1502, 0.6502, 0.5], ["Te", "4g", 0.3494, 0.8494, 0]], "relaxed_in": "r²SCAN+rVV10", "starting_structure": "a calculated one from the Alexandria database"}, "values": {"sites": {"Ca": {"Vzz_1e21_V_per_m2": -3.07, "asymmetry": 0.01, "isotope": "43Ca", "quadrupole_coupling_size_MHz": 3.03, "highest_NQR_line_MHz": 0.648}, "La": {"Vzz_1e21_V_per_m2": 6.17, "asymmetry": 0.92, "Vzz_axis": "at right angles to c", "isotope": "139La", "quadrupole_coupling_size_MHz": 30.7, "highest_NQR_line_MHz": 5.98}, "Te": {"Vzz_1e21_V_per_m2": 8.25, "asymmetry": 0.02}}}, "ground_state": {"method": "r²SCAN+rVV10", "program": "dft", "energy_above_hull_meV_per_atom": 103, "magnetic_order": "antiferromagnetic", "kind_of_order_is_decided_in_this_method": false}, "notes_on_the_results": {"notes": ["At Ca and Te, a coarser mesh of k-points may change the gradient by up to a quarter, or by 0.04 × 10²¹ V/m² where it is small.", "The gradients are those of the magnetic state, whose order, uneven filling of the orbitals or slight distortion can give a site a gradient or an asymmetry that the structure's symmetry forbids. Where it makes a site's atoms differ, the largest is given. Vzz runs from +5.69 to +6.17 at La and from +7.91 to +8.25 at Te. An NQR line leaves out the hyperfine field of that order, which would split it.", "Where the asymmetry is near 1, Vzz's sign and axis say little.", "The remaining notes are on the crystal's structure and ground state.", "The magnetic order is undecided, since the lowest states are too close to rank with confidence. DFT often gives a metal weak moments that the real one lacks, so this one's may not be real.", "In its magnetic order, a distortion strains the crystal by up to 0.2%, which is averaged out in the structure that is given."]}, "run_times": {"this_property": ["r²SCAN+rVV10 single point with electric field gradients, 2 runs (20 atoms, spin-polarised): 3.7 min (144 k-points) and 7.6 min (288 k-points) on 16 vCPUs (Intel Xeon)."]}}